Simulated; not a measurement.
{"formula": "SrCaZnSb2", "space_group": "Cmc2_1", "property": "spontaneous polarisation and its reversal", "method": {"name": "r²SCAN+rVV10, with a search for a non-polar structure from which the Berry phase could be followed, at 0 K", "program": "The DFT code, with our own scripts for that search", "known_error": "In our tests on eight crystals a second program repeated the reference's energy within about 4 meV per atom, but those references all had sound paths to their crystals, and lay less than 200 meV per atom above them."}, "notes": ["The reference was relaxed with its symmetry held, and is given with its own axes, origin and order of sites.", "The values leave out spin–orbit coupling.", "The remaining notes are on the crystal's structure and ground state.", "With spin–orbit coupling a gap in r²SCAN+rVV10 is usually too narrow, so it needn't be nearer the real one than the gap without."], "caution": "Some of these results are doubtful; see the notes after them.", "values": {"spontaneous_polarisation_μC_per_cm2": null, "switching_barrier_upper_bound_meV_per_atom": null, "polar_well_depth_upper_bound_meV_per_atom": 40.7, "ideal_switching_field_upper_bound_MV_per_cm": null, "reference_energy_above_the_crystal_meV_per_atom": 40.7, "reference_structure": {"space_group": "Cmcm", "cell": {"a": 4.605, "b": 17.531, "c": 7.284}, "sites": [["Sr", "4c", 0, 0.2003, 0.25], ["Ca", "4a", 0, 0, 0], ["Zn", "4c", 0, 0.4124, 0.25], ["Sb", "4c", 0, 0.5651, 0.25], ["Sb", "4c", 0, 0.8362, 0.25]]}}, "structure": {"cell": {"a": 4.585, "b": 17.621, "c": 7.234}, "sites": [["Sr", "4a", 0, 0.202, 0], ["Ca", "4a", 0, 0.0168, 0.282], ["Zn", "4a", 0, 0.41, 0.1233], ["Sb", "4a", 0, 0.1629, 0.5261], ["Sb", "4a", 0, 0.4365, 0.5027]], "relaxed_in": "r²SCAN+rVV10", "starting_structure": "a calculated one from the Open Quantum Materials Database"}, "ground_state": {"method": "r²SCAN+rVV10", "program": "dft", "energy_above_hull_meV_per_atom": 0, "magnetic_order": "none"}, "notes_on_the_results": {"notes": ["No polarisation or barrier is given. The reference is a non-polar structure halfway to the reversed crystal, but it has no gap, or one under 0.15 eV, in r²SCAN+rVV10 (whose gaps are usually too narrow). Each atom is taken straight to a nearby place of its kind in the reversed copy, so routes on which a group turns far, and most on which layers slide, aren't tried.", "The search went on to far references, which take a large shear, or a shift of over 1.2 Å for some atom or 0.56 Å as a root mean square. Their paths' values are printed only for comparison, since a real crystal may well not switch by so long a route.", "A far one, in space group C2/c, lies 376 meV per atom above the crystal. Its unrelaxed path's barrier is 376 meV per atom, and it carries 20.2 μC/cm².", "The remaining notes are on the crystal's structure and ground state.", "In r²SCAN+rVV10, a gap as narrow as this crystal's is often half the real one, or less."]}, "run_times": {"this_property": ["r²SCAN+rVV10 relaxation, 4 runs (10 atoms): from 10 s (60 k-points, 3 steps) to 17 s (80 k-points, 8 steps) on 16 vCPUs (AMD EPYC), summing to 50 s.", "r²SCAN+rVV10 single point, 2 runs (10 atoms): 12 s (135 k-points) and 13 s (360 k-points) on 16 vCPUs (AMD EPYC).", "r²SCAN+rVV10 single point with band energies, 3 runs (10 atoms, 72 k-points): from 7 s (bands at 20 k-points) to 18 s (bands at 119 k-points) on 16 vCPUs (AMD EPYC), summing to 36 s.", "r²SCAN+rVV10 single point with band energies (10 atoms, 72 k-points, bands at 15 k-points): 23 s on 4 vCPUs (AMD EPYC).", "r²SCAN+rVV10 single point with Berry-phase polarisation, 10 runs (10 atoms, 196 k-points): 57 s to 2.0 min each on 16 vCPUs (AMD EPYC), summing to 12 min.", "r²SCAN+rVV10 single point with Berry-phase polarisation (10 atoms, 196 k-points): 1.9 min on 4 vCPUs (AMD EPYC).", "Together these used 3.9 vCPU-hours."]}}